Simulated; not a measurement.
{"material": "amorphous SiO₂/largely crystalline HfO₂ with an oxide layer of 50% Sr and 50% Zr, at 10.9×10¹⁴ cations/cm²", "family": "thinner and thicker dipole layers between amorphous silica and largely crystalline hafnia", "design": {"dopant": "Zr", "codopant": "Sr", "share": 50, "cations": 12}, "added_cations_1e14_per_cm2": {"Sr": 5.44, "Zr": 5.44}, "method": "Learned potentials made this structure. NEP89 quenched the two films, and PET-MAD relaxed them, and then, with every mass set to 25 u, melted the middle of the stack at 5000 K, held it at 3200 K for 4.5 ps, cooled it to 1400 K in 9 ps and then to 100 K, and relaxed it. r²SCAN at 500 eV (PAW, Γ point, dipole correction) then relaxed it for up to 12 steps, towards 0.12 eV/Å. Atoms tagged 0 stayed where the potentials put them, and those tagged 2 moved as one body. The undoped stacks' and crystalline oxides' values were calculated beforehand in the DFT code, with the same PAW files. A threshold shift is the vacuum step of a blank, which is the same stack with a layer of HfO₂, less this stack's. The blank's layer has as many cations as this one. What HSE06 adds to the blank is taken from a blank with eight. No cell was tested for whether bonds still join the silica to the hafnia.", "check_against_measurements": "At this dose the method failed its check. With La, Al and Y, mean shifts from the blank were 0.37 V off, where predicting no shift gives 0.29, though the three came out in the measured order. From the stack with no layer, which wasn't the check's zero, they were 0.20 V off. The measured values were interpolated or scaled from other doses, and the other elements and quantities are unchecked at this one. Measured with Sr alone, in other stacks: the most negative of five caps of unknown dose (Kirsch et al., Applied Physics Letters, 2008), whose shifts were 0.25 to 0.6 V in size (Sivasubramani et al., VLSI Symposium 2007). No measured shift was compared for Zr.", "limits": "There is no silicon channel, gate metal or fixed charge, and the layer was put at the interface by hand. The potentials have no explicit long-range electrostatics. PET-MAD's energies favour large dipoles more than r²SCAN's do, so it probably exaggerates differences between layers. The slab's free faces can set its gap. The melt's height is fixed by an assumed volume for each oxide, which the added thickness mostly repeats.", "note": "This is one small glass. Its step scatters from glass to glass by 0.6 to 1.2 V, depending on the layer, so only the mean of many is a prediction. A state's shares are as the DFT code divides it among the atoms, and another division would give other shares.", "zero_of_the_shifts": "The blank only adds HfO₂ to HfO₂, which should shift nothing, yet its vacuum step lies 0.41 ± 0.05 V from that of the stack with no layer, for an unknown cause. So the zero of these shifts is unsure by about that much, and those from the blank were mostly more negative than the measured ones.", "threshold_shift_of_all_cells_V": {"mean": -0.906, "standard_error": 0.074, "cells": 127, "mean_from_the_stack_with_no_layer": -0.501}, "r2SCAN": {"vacuum_step_hafnia_less_silica_eV": 0.16, "slab_gap_eV": 3.788, "highest_filled_state_shares": {"Si": 0.0, "O": 0.96, "Hf": 0.04, "Sr": 0.0, "Zr": 0.0}, "lowest_empty_state_shares": {"Si": 0.19, "O": 0.63, "Hf": 0.0, "Sr": 0.05, "Zr": 0.13}, "threshold_shift_V": -2.236, "largest_force_left_eV_per_angstrom": 0.104, "dopants": {"Sr": {"effective_coordination_number": 5.1, "oxygen_bond_angstrom": 2.54, "share_of_its_oxygens_on_Si": 0.42, "share_of_its_oxygens_on_Hf": 0.42}, "Zr": {"effective_coordination_number": 4.91, "oxygen_bond_angstrom": 2.054, "share_of_its_oxygens_on_Si": 0.29, "share_of_its_oxygens_on_Hf": 0.54}}, "Si_O_Si_bridges": 42, "oxygens_on_one_Si": 12, "O_O_bonds": 0}, "structure_from_the_learned_potentials": {"cell_angstrom": [10.5, 10.5, 31.0], "elements": "Si Si Si O O Si O Si O O O O O Si O Si O Si O O O Si O O Si O O O O O Si Si Si O Si Si O Si O O O O Si O Si O O O O O Si Si O O O Si Si O O O Si O O Si O O O O O O O O Hf O O O Hf O O O O O O O O O O O Hf Hf O O O O Hf O Hf Hf Hf Hf Hf O O O O Hf O Hf O Hf Hf O O O O Hf O O Hf O Hf Hf Hf O O Hf Hf O Hf Hf O O O O Hf O O O O O O O O O O O O Sr O Zr Sr O Zr Sr O O Sr Zr O O Sr O O O O O O O Zr O Sr Zr O Zr", "tags": "100000100111101010100010000011111100110000011010001111111110111101101000122212212212222111111221112121211212122211211122211221112212212111221221111111111111111111111111111111", "positions_angstrom": [[4.093, 7.635, 11.679], [4.351, 6.326, 9.041], [2.448, 8.462, 8.192], [2.838, 4.144, 6.352], [7.627, 9.33, 5.494], [5.653, 1.527, 7.941], [5.114, 0.747, 9.31], [7.677, 0.293, 6.188], [6.146, 0.677, 6.622], [7.205, 8.821, 11.798], [6.407, 4.01, 12.142], [4.179, 6.416, 10.618], [2.178, 8.533, 15.05], [7.079, 5.138, 6.294], [7.571, 4.321, 20.82], [1.261, 4.443, 6.602], [2.201, 4.692, 10.803], [0.442, 7.311, 6.542], [4.248, 9.089, 10.958], [1.574, 8.473, 6.808], [0.241, 3.421, 5.8], [9.214, 2.897, 6.117], [8.837, 2.667, 12.288], [8.537, 1.519, 5.458], [8.112, 7.9, 6.124], [5.745, 7.101, 8.882], [7.882, 7.853, 7.745], [10.353, 6.924, 7.993], [10.366, 3.508, 10.34], [0.603, 1.561, 11.9], [0.12, 7.458, 9.515], [9.833, 2.204, 11.086], [8.338, 7.788, 11.194], [0.214, 6.06, 10.294], [7.291, 6.694, 8.734], [4.309, 4.074, 7.03], [2.257, 0.642, 15.622], [6.882, 7.751, 13.09], [3.362, 9.729, 8.54], [4.557, 2.524, 7.343], [8.149, 4.062, 5.733], [8.451, 0.153, 7.606], [8.473, 1.536, 8.475], [9.096, 1.282, 9.975], [3.923, 10.316, 9.907], [7.405, 5.312, 7.886], [2.229, 10.34, 13.052], [3.285, 7.091, 8.106], [7.002, 2.208, 8.544], [9.685, 7.836, 5.69], [1.68, 10.017, 14.6], [7.664, 3.569, 13.02], [7.915, 6.608, 10.179], [1.146, 5.213, 13.25], [6.183, 1.707, 16.462], [7.18, 2.664, 15.66], [2.172, 1.051, 11.993], [2.615, 2.859, 19.71], [0.067, 9.928, 14.527], [4.376, 4.826, 8.465], [2.395, 5.446, 12.283], [5.283, 7.454, 12.786], [3.185, 2.226, 12.404], [0.875, 4.636, 9.842], [0.984, 4.418, 8.221], [2.675, 0.617, 10.527], [3.769, 4.976, 13.006], [9.368, 2.627, 7.715], [3.902, 3.99, 17.485], [7.318, 6.586, 5.56], [1.026, 5.926, 5.964], [5.529, 4.662, 6.105], [1.205, 2.89, 21.338], [3.864, 6.427, 23.72], [6.351, 1.181, 25.479], [3.864, 9.926, 23.721], [6.447, 2.848, 21.418], [6.393, 6.427, 23.522], [1.146, 6.423, 23.543], [5.088, 1.093, 21.866], [6.35, 4.678, 25.476], [3.551, 1.173, 25.54], [10.298, 1.469, 21.892], [8.791, 8.175, 25.542], [1.105, 4.674, 25.499], [6.351, 8.183, 25.472], [9.12, 2.92, 23.728], [0.007, 4.518, 21.984], [6.529, 9.869, 21.392], [1.691, 9.644, 21.458], [9.237, 4.811, 17.176], [2.418, 7.658, 21.288], [10.073, 8.088, 18.296], [6.393, 9.934, 23.518], [2.402, 6.424, 25.123], [5.463, 10.026, 19.663], [4.108, 6.492, 21.173], [9.311, 1.109, 20.12], [10.238, 1.172, 24.022], [6.341, 0.886, 18.271], [7.644, 9.925, 25.107], [7.79, 8.308, 21.703], [1.147, 9.925, 23.542], [0.813, 5.669, 19.334], [5.237, 4.847, 21.882], [2.402, 2.922, 25.122], [6.267, 6.824, 19.981], [10.235, 4.672, 24.025], [0.072, 8.175, 21.901], [7.643, 6.425, 25.109], [2.402, 9.924, 25.123], [9.12, 9.923, 23.726], [2.362, 1.162, 21.638], [1.231, 3.02, 16.71], [6.395, 2.923, 23.52], [7.365, 6.239, 21.491], [2.5, 5.017, 21.152], [10.426, 2.792, 19.664], [7.643, 2.921, 25.108], [3.551, 8.174, 25.539], [4.982, 4.676, 24.003], [2.625, 4.786, 18.826], [0.795, 6.223, 21.32], [1.148, 2.918, 23.54], [3.866, 2.925, 23.724], [0.049, 6.297, 17.531], [3.792, 1.177, 20.131], [5.069, 8.205, 21.922], [4.981, 8.178, 24.001], [4.983, 1.176, 24.002], [4.197, 8.172, 17.289], [1.106, 8.176, 25.5], [8.789, 4.671, 25.54], [0.151, 10.023, 20.241], [10.236, 8.174, 24.024], [9.193, 6.455, 20.599], [5.522, 2.416, 19.672], [8.02, 9.939, 19.746], [1.107, 1.176, 25.499], [8.793, 1.171, 25.541], [4.017, 1.032, 17.972], [9.121, 6.424, 23.73], [3.55, 4.676, 25.537], [2.859, 9.916, 19.881], [6.831, 6.676, 17.209], [4.031, 6.082, 19.235], [7.998, 2.026, 18.636], [3.644, 6.653, 15.553], [1.455, 8.349, 9.476], [3.226, 2.315, 16.604], [6.231, 4.584, 18.476], [7.645, 1.237, 21.412], [4.7, 3.246, 13.155], [2.228, 9.538, 17.651], [8.387, 7.001, 12.625], [8.768, 2.302, 15.822], [0.177, 3.225, 14.318], [9.313, 8.451, 20.212], [10.184, 0.725, 17.914], [6.813, 9.644, 17.364], [9.072, 9.59, 16.444], [2.629, 7.159, 12.301], [8.453, 4.608, 13.976], [1.91, 5.943, 17.05], [6.812, 4.192, 16.067], [6.808, 2.518, 14.031], [7.022, 7.609, 14.658], [4.117, 2.933, 14.945], [5.815, 8.14, 18.236], [9.669, 7.001, 15.748], [0.282, 7.51, 13.663], [7.948, 5.902, 15.726], [9.66, 8.39, 10.49], [9.932, 2.63, 17.619]]}, "structure_after_r2SCAN": {"cell_angstrom": [10.5, 10.5, 31.0], "elements": "Si Si Si O O Si O Si O O O O O Si O Si O Si O O O Si O O Si O O O O O Si Si Si O Si Si O Si O O O O Si O Si O O O O O Si Si O O O Si Si O O O Si O O Si O O O O O O O O Hf O O O Hf O O O O O O O O O O O Hf Hf O O O O Hf O Hf Hf Hf Hf Hf O O O O Hf O Hf O Hf Hf O O O O Hf O O Hf O Hf Hf Hf O O Hf Hf O Hf Hf O O O O Hf O O O O O O O O O O O O Sr O Zr Sr O Zr Sr O O Sr Zr O O Sr O O O O O O O Zr O Sr Zr O Zr", "tags": "100000100111101010100010000011111100110000011010001111111110111101101000122212212212222111111221112121211212122211211122211221112212212111221221111111111111111111111111111111", "positions_angstrom": [[4.07, 7.614, 11.68], [4.351, 6.326, 9.041], [2.448, 8.462, 8.192], [2.838, 4.144, 6.352], [7.627, 9.33, 5.494], [5.653, 1.527, 7.941], [5.115, 0.729, 9.294], [7.677, 0.293, 6.188], [6.146, 0.677, 6.622], [7.216, 8.804, 11.83], [6.366, 4.031, 12.196], [4.166, 6.401, 10.61], [2.211, 8.489, 15.016], [7.079, 5.138, 6.294], [7.497, 4.257, 20.875], [1.261, 4.443, 6.602], [2.176, 4.672, 10.812], [0.442, 7.311, 6.542], [4.24, 9.07, 10.948], [1.574, 8.473, 6.808], [0.241, 3.421, 5.8], [9.214, 2.897, 6.117], [8.794, 2.671, 12.3], [8.537, 1.519, 5.458], [8.112, 7.9, 6.124], [5.745, 7.101, 8.882], [7.882, 7.853, 7.745], [10.353, 6.924, 7.993], [10.314, 3.524, 10.333], [0.578, 1.566, 11.876], [0.115, 7.461, 9.52], [9.799, 2.221, 11.104], [8.335, 7.771, 11.21], [0.21, 6.065, 10.29], [7.291, 6.694, 8.734], [4.309, 4.074, 7.03], [2.274, 0.606, 15.627], [6.869, 7.703, 13.098], [3.362, 9.729, 8.54], [4.557, 2.524, 7.343], [8.149, 4.062, 5.733], [8.451, 0.153, 7.606], [8.473, 1.536, 8.475], [9.078, 1.292, 9.974], [3.917, 10.309, 9.916], [7.405, 5.312, 7.886], [2.177, 10.334, 13.054], [3.285, 7.091, 8.106], [7.002, 2.208, 8.544], [9.685, 7.836, 5.69], [1.683, 9.979, 14.62], [7.624, 3.563, 13.063], [7.914, 6.605, 10.173], [1.094, 5.204, 13.239], [6.099, 1.684, 16.496], [7.11, 2.638, 15.706], [2.142, 1.053, 12.012], [2.545, 2.813, 19.79], [0.067, 9.866, 14.598], [4.376, 4.826, 8.465], [2.357, 5.442, 12.295], [5.277, 7.428, 12.762], [3.137, 2.238, 12.435], [0.854, 4.63, 9.851], [0.984, 4.418, 8.221], [2.689, 0.621, 10.55], [3.727, 4.993, 13.029], [9.368, 2.627, 7.715], [3.837, 3.955, 17.553], [7.318, 6.586, 5.56], [1.026, 5.926, 5.964], [5.529, 4.662, 6.105], [1.122, 2.81, 21.405], [3.805, 6.354, 23.785], [6.292, 1.107, 25.544], [3.805, 9.853, 23.786], [6.369, 2.799, 21.489], [6.334, 6.354, 23.587], [1.087, 6.35, 23.608], [5.017, 1.023, 21.922], [6.291, 4.605, 25.541], [3.492, 1.1, 25.605], [10.224, 1.387, 21.957], [8.732, 8.101, 25.607], [1.046, 4.6, 25.564], [6.292, 8.11, 25.537], [9.061, 2.847, 23.792], [-0.046, 4.442, 22.042], [6.449, 9.796, 21.456], [1.599, 9.588, 21.518], [9.183, 4.75, 17.201], [2.34, 7.607, 21.337], [9.99, 8.015, 18.357], [6.334, 9.86, 23.583], [2.344, 6.351, 25.188], [5.387, 9.972, 19.708], [4.018, 6.428, 21.254], [9.21, 1.034, 20.213], [10.179, 1.098, 24.087], [6.246, 0.852, 18.311], [7.585, 9.852, 25.172], [7.727, 8.245, 21.776], [1.088, 9.852, 23.606], [0.736, 5.582, 19.396], [5.173, 4.779, 21.936], [2.343, 2.849, 25.187], [6.251, 6.78, 20.016], [10.176, 4.598, 24.09], [0.0, 8.113, 21.96], [7.584, 6.351, 25.174], [2.343, 9.851, 25.188], [9.061, 9.849, 23.79], [2.294, 1.096, 21.708], [1.189, 2.963, 16.77], [6.336, 2.85, 23.584], [7.291, 6.187, 21.56], [2.437, 4.977, 21.206], [10.354, 2.679, 19.714], [7.584, 2.848, 25.173], [3.492, 8.101, 25.604], [4.923, 4.603, 24.068], [2.565, 4.734, 18.906], [0.715, 6.161, 21.393], [1.089, 2.845, 23.605], [3.807, 2.852, 23.788], [-0.011, 6.228, 17.612], [3.714, 1.117, 20.203], [5.014, 8.131, 21.971], [4.922, 8.105, 24.066], [4.924, 1.103, 24.067], [4.124, 8.148, 17.39], [1.048, 8.102, 25.564], [8.73, 4.598, 25.605], [0.06, 9.958, 20.288], [10.177, 8.101, 24.09], [9.129, 6.389, 20.678], [5.464, 2.358, 19.727], [7.935, 9.862, 19.803], [1.048, 1.102, 25.564], [8.734, 1.097, 25.606], [3.941, 0.999, 18.028], [9.062, 6.35, 23.795], [3.491, 4.602, 25.602], [2.766, 9.872, 19.934], [6.744, 6.651, 17.24], [3.976, 6.033, 19.309], [7.95, 1.928, 18.657], [3.637, 6.598, 15.685], [1.448, 8.352, 9.467], [3.181, 2.284, 16.651], [6.154, 4.548, 18.555], [7.565, 1.179, 21.472], [4.65, 3.255, 13.209], [2.131, 9.521, 17.704], [8.369, 6.95, 12.62], [8.694, 2.273, 15.866], [0.12, 3.279, 14.419], [9.233, 8.38, 20.273], [10.182, 0.629, 17.882], [6.733, 9.612, 17.411], [8.994, 9.52, 16.486], [2.591, 7.149, 12.264], [8.417, 4.589, 14.027], [1.845, 5.903, 17.107], [6.734, 4.168, 16.105], [6.768, 2.502, 14.064], [7.002, 7.573, 14.664], [4.055, 2.99, 14.986], [5.751, 8.121, 18.324], [9.618, 6.955, 15.814], [0.252, 7.48, 13.76], [7.89, 5.864, 15.803], [9.641, 8.386, 10.483], [9.878, 2.519, 17.68]]}, "run_times": ["melt and quench of 2 cells with the learned potential PET-MAD, 64 runs (174 atoms): 2,868 to 5,263 s each on 4 vCPUs (AMD EPYC, Intel Xeon).", "r²SCAN relaxation, 127 runs (174 atoms): 126 to 1,047 s each on 16 vCPUs (AMD EPYC, Intel Xeon).", "HSE06 single point, 4 runs (174 atoms): 421 to 773 s each on 16 vCPUs (AMD EPYC)."]}